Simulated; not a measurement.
{"formula": "NiO2", "space_group": "R-3m", "property": "one free layer's structure and bands, and the energy to peel it off the crystal", "method": {"name": "r²SCAN+U+rVV10 (U = 2.4 eV on Ni), with HSE06 for the gap that is marked so", "program": "our DFT code", "known_error": "Layers with moments or a Hubbard U are all but untested against measurement, and in our tests of r²SCAN+rVV10 on others its exfoliation energies lay within the wide scatter of measurements for three crystals and 35% under the one measurement for a fourth, the gaps of 11 monolayers were on average a fifth narrower than tunnelling spectra give on a substrate (which itself narrows them), and the ionisation energies of three dichalcogenides were within 0.15 eV of the usual values on a substrate, so that with the narrow gaps their affinities came out 0.4 to 0.6 eV too large, while wide-gap BN's ionisation energy was 1.5 eV too small. Those tests were all without HSE06."}, "notes": ["The layer's gap and levels depend on the Hubbard U, and on the program: in our tests on three such layers, two programs' gaps differed by 0.03 to 0.5 eV.", "The layer's values leave out spin–orbit coupling.", "The shortest contact between the crystal's layers is O–O.", "The layer was relaxed with about 14 Å of vacuum between its images, keeping its symmetry, and wasn't tested for distortions or unstable vibrations. Its cell is converged to about 0.3% by its stress, with any steps made between relaxations in fixed cells.", "The space group and the ground state are the bulk crystal's, as are the sizes of the errors in the later notes, though their warnings about the method hold for the layer too.", "The remaining notes are on the crystal's structure and ground state.", "In a compound of low-spin Fe, Co or Ni without moments, the gap in r²SCAN+U+rVV10 can be too wide as well as too narrow."], "caution": "Some of these results are doubtful; see the notes after them.", "values": {"exfoliation_energy_meV_per_Å2": 22.3, "exfoliation_energy_meV_per_atom": 49, "layer_band_gap_eV": 2.19, "layer_gap_is_direct": false, "layer_least_direct_gap_eV": 2.3, "layer_valence_top_at": "a point 0.5 of the way from Γ to K", "layer_conduction_bottom_at": "a point 0.5 of the way from Γ to M", "layer_band_gap_hse06_eV": 3.24, "layer_ionisation_energy_eV": 9.14, "layer_electron_affinity_eV": 6.96, "layer_magnetic_order": "none", "layer_thickness_between_outermost_nuclei_Å": 1.89, "layer_strain_when_freed_percent": -0.2, "layer_spacing_in_the_crystal_Å": 4.39, "shortest_contact_between_layers_Å": 2.97}, "structure": {"free_layer": {"layer_group_in_its_standard_setting": "p-3m1", "cell": {"a": 2.764, "b": 2.764, "gamma": 120.0}, "columns": ["element", "x", "y", "height_Å"], "atoms": [["Ni", 0.0, 0.0, 0.0], ["O", 0.3333, 0.6667, -0.947], ["O", 0.6667, 0.3333, 0.947]], "relaxed_in": "r²SCAN+U+rVV10 (U = 2.4 eV on Ni)"}, "bulk_crystal": {"cell": {"a": 2.769, "c": 13.164}, "sites": [["Ni", "3a", 0, 0, 0], ["O", "6c", 0, 0, 0.2616]], "relaxed_in": "r²SCAN+U+rVV10 (U = 2.4 eV on Ni)", "starting_structure": "a calculated one from the Alexandria database"}}, "ground_state": {"method": "r²SCAN+U+rVV10", "program": "our DFT code", "energy_above_hull_meV_per_atom": 156, "magnetic_order": "none"}, "repeats": [{"of": "the peeling of one layer", "report": ["VASP repeated the free layer in r²SCAN+U+rVV10, with its atoms where our DFT code left them, and our DFT code's figures are in brackets: its gap is 2.23 eV (2.19), its least direct gap is 0.11 eV more than that (0.12), its highest filled level lies 9.14 eV below the vacuum's (9.14), its lowest empty one 6.92 eV (6.96) and the exfoliation energy is 21.9 meV/Å² (22.3). The band edges were looked for on a mesh, at the special points and where our DFT code has them, in the cell that it finds for the bands, with no further search."]}], "notes_on_the_results": {"notes": ["Where the edges lie is less sure than the gap, since other valleys may come close.", "In HSE06, by our DFT code, at the same positions and without spin–orbit coupling, the layer's gap is 3.24 eV, direct or nearly so. If this gap lies between the filled and the empty d levels of Ni, HSE06 may overstate it, since in pyrite it sets such levels over 1 eV farther apart than GW does (Zhang and Jiang, 2021, Front. Chem. 9, 747972). The crystal's gap in HSE06 is 2.57 eV."]}, "run_times": {"this_property": ["Our DFT code, r²SCAN+U+rVV10 single point, 6 runs (3 atoms): from 4 s to 6 s (both of those: 448 k-points) on 4 vCPUs (AMD EPYC), summing to 30 s.", "Our DFT code, r²SCAN+U+rVV10 relaxation in a fixed cell, 3 runs (3 atoms, 64 k-points, cell with vacuum, 4 steps): 6 to 7 s each on 4 vCPUs (AMD EPYC), summing to 19 s.", "Our DFT code, r²SCAN+U+rVV10 single point with band energies, 3 runs (3 atoms, 64 k-points, cell with vacuum): from 5 s (bands at 12 k-points) to 7 s (bands at 77 k-points) on 4 vCPUs (AMD EPYC), summing to 18 s.", "Our DFT code, HSE06 single point with band energies, 2 runs (3 atoms): 9 s (320 k-points, bands at 4 k-points) and 10 s (128 k-points, bands at 3 k-points, cell with vacuum) on 16 vCPUs (AMD EPYC).", "Together these used 9.5 vCPU-minutes."]}}